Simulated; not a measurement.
{"formula": "Y11Ru4In9", "space_group": "Cmmm", "property": "relaxed structure and formation energy", "method": {"name": "r²SCAN", "program": "dft", "known_error": "On alloys and other crystals with few anions or none in our tests, it missed measured formation enthalpies by 0.05 eV per atom and volumes by 1.5% on average. Its competing phases and elements may have used any of our builds. Put on one zero, their energies agreed within 0.13 meV per atom in nine of ten, but about one magnetic run in fifty ended in another state."}, "notes": ["A learned potential took the relaxation's first steps, and DFT finished it. No distortion of lower symmetry was looked for, except any that an order of spins or orbitals brings, so the crystal may be unstable against one.", "The hull is built from a list of measured and predicted phases of these elements, in the same method. Most of those were relaxed by a learned potential and then loosely by DFT, which in a few left the potential's cell as it was.", "In our tests the cohesive energies of 22 transition metals missed by 0.4 eV per atom on average, and a compound carries its elements' errors in proportion.", "The states at the Fermi level are averaged over about 0.1 eV.", "A label such as Y1 counts that element's sites, in the structure's order.", "The formation energy is relative to hcp Y (ferromagnetic in r²SCAN, unlike the real metal; the moments lower that metal by about 40 meV per Y atom), hcp Ru and tetragonal In.", "Our list of phases has no other structure of this formula, so none was compared."], "structure": {"cell": {"a": 14.078, "b": 21.164, "c": 3.887}, "sites": [["Y", "2a", 0, 0, 0], ["Y", "4g", 0.301, 0, 0], ["Y", "4i", 0, 0.1652, 0], ["Y", "4i", 0, 0.3663, 0], ["Y", "8p", 0.2469, 0.3346, 0], ["Ru", "8q", 0.139, 0.4068, 0.5], ["In", "2c", 0.5, 0, 0.5], ["In", "8q", 0.1103, 0.261, 0.5], ["In", "8q", 0.1439, 0.074, 0.5]], "relaxed_in": "r²SCAN", "before_relaxation": {"source": "a calculated one from the Alexandria database", "space_group": "Cmmm", "cell": {"a": 14.355, "b": 21.626, "c": 3.78}, "sites": [["Y", "2a", 0, 0, 0], ["Y", "4g", 0.308, 0, 0], ["Y", "4i", 0, 0.1625, 0], ["Y", "4i", 0, 0.3693, 0], ["Y", "8p", 0.249, 0.3335, 0], ["Ru", "8q", 0.1444, 0.4023, 0.5], ["In", "2c", 0.5, 0, 0.5], ["In", "8q", 0.1084, 0.2608, 0.5], ["In", "8q", 0.1459, 0.0727, 0.5]]}}, "values": {"formation_energy_eV_per_atom": -0.576, "energy_above_hull_meV_per_atom": 7, "cohesive_energy_eV_per_atom": 4.41, "band_gap_eV": 0.0, "states_at_fermi_level_per_eV_per_atom": 0.47, "unenhanced_sommerfeld_coefficient_mJ_per_K2_per_mol_of_atoms": 1.1, "density_g_per_cm3": 6.93, "volume_Å3_per_atom": 24.13, "magnetic_order": "none", "dimensions_of_bonding": 3, "is_polar": false, "nearest_neighbours_Å": {"Ru–In": 2.78, "Y–Ru": 2.89, "Y–In": 3.14}, "neighbours": {"Y1": "8 In at 3.21 Å and 2 Y at 3.50 Å", "Y2 and Y4": "4 Ru at 2.89 to 2.90 Å, 6 In at 3.34 to 3.43 Å and 2 Y at 3.54 to 3.56 Å", "Y3": "8 In (4 at 3.21 and 4 at 3.41 Å) and 5 Y (1 at 3.50, 2 at 3.56 and 2 at 3.89 Å)", "Y5": "2 Ru at 2.90 Å, 6 In (2 at 3.14, 2 at 3.15 and 2 at 3.45 Å) and 4 Y (1 at 3.54, 2 at 3.56 and 1 at 3.58 Å)", "Ru": "3 In (1 at 2.78, 1 at 3.08 and 1 at 3.11 Å) and 6 Y (2 at 2.89 and 4 at 2.90 Å)", "In1": "4 Ru at 2.78 Å and 8 Y (4 at 3.41 and 4 at 3.43 Å)", "In2 and In3": "1 In at 3.11 to 3.13 Å, 1 Ru at 3.08 to 3.11 Å and 8 Y at 3.14 to 3.45 Å"}, "shortest_distances_of_other_pairs_Å": {"Ru–Ru": 3.89}, "lowest_mixture_of_other_formulas": [{"formula": "Y16Ru5In14", "space_group": "P2/m", "share_of_atoms": 0.875, "formation_energy_eV_per_atom": -0.598, "structure_is_by_analogy": true}, {"formula": "Y2RuIn", "space_group": "P4/mmm", "share_of_atoms": 0.1, "formation_energy_eV_per_atom": -0.523, "structure_is_by_analogy": true}, {"formula": "YRu2", "space_group": "P6_3/mmc", "share_of_atoms": 0.025, "formation_energy_eV_per_atom": -0.314, "structure_is_from": "the Materials Project"}], "energy_above_that_mixture_meV_per_atom": 7}, "notes_on_the_results": {"notes": ["The relaxed crystal is itself among the listed phases, one from Alexandria.", "No lower state came from starting with parallel or opposed spins. The first, coarse run had moments, which died in the relaxation."]}, "run_times": {"relaxation_and_ground_state": ["The learned potential PET-MAD, first guess at the structure, which DFT may not use (24 atoms): 12 s on 4 vCPUs (AMD EPYC).", "r²SCAN single point, 2 runs (24 atoms): 39 s (56 k-points, light settings) and 1.8 min (24 k-points, spin-polarised) on 4 vCPUs (Intel Xeon).", "r²SCAN single point, 11 runs: from 8 s (24 atoms, 64 k-points, light settings) to 48 s (24 atoms, 56 k-points, spin-polarised, light settings) on 16 vCPUs, summing to 4.7 min.", "r²SCAN relaxation, 2 runs (24 atoms, 90 k-points, spin-polarised, 9 steps): 1.8 to 3.0 min each on 16 vCPUs (AMD EPYC).", "r²SCAN single point with band energies (24 atoms, 90 k-points, bands at 104 k-points): 42 s on 16 vCPUs (Intel Xeon).", "Together these used 2.9 vCPU-hours."]}}